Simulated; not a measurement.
{"formula": "As", "space_group": "R-3m", "property": "relaxed structure and ground state", "method": {"name": "OFR2", "program": "VASP 6.6.1", "in_general": "The crystal is relaxed with density functional theory in VASP, a plane-wave PAW code, using OFR2, a meta-GGA functional that takes the density's Laplacian in place of the orbitals' kinetic energy, with spin. DFT starts from a learned potential's guess (PET-MAD or PET-OMat) where that lies near the starting structure, and from the starting structure too where the guess goes far. A few collinear magnetic orders are tried wherever a moment survives, and the relaxation keeps the starting symmetry unless such an order lowers it. All this is at 0 K, for perfectly ordered crystals, without zero-point energy, spin–orbit coupling, a Hubbard U or long-range dispersion forces. VASP gives the energies, forces and stresses, and our own optimiser moves the atoms and the cell, with the stress corrected for the finite cutoff. In our tests 14 of 17 magnets with up to four atoms gave a result, for 4 to 38 core-hours each, and most larger ones hadn't after three hours on 16 CPUs. Its stress missed its energy's slope by enough to move the volumes of elemental H, Mn and Fe by 4 to 5%, and its forces on Zr were noisy by up to 0.08 eV/Å. Two elements that it doesn't take here converged in it to energies that seem too low by over 0.1 eV per atom, and a compound could do the same."}, "notes": ["Formation energy: 0.000 eV per atom, from grey As (space group R-3m)."], "structure": {"cell": {"a": 3.769, "c": 10.333}, "sites": [["As", "6c", 0, 0, 0.2284]], "relaxed_in": "OFR2", "starting_structure": "a measured one from the Crystallography Open Database", "before_relaxation": {"space_group": "R-3m", "cell": {"a": 3.76, "c": 10.547}, "sites": [["As", "6c", 0, 0, 0.2271]]}}, "values": {"volume_Å3_per_atom": 21.19, "density_g_per_cm3": 5.87, "formation_energy_eV_per_atom": 0.0, "band_gap_eV": 0.0, "magnetic_order": "none"}, "measured": ["Measured at 299 K: a = 3.760 Å and c = 10.547 Å (Schiferl and Barrett, Journal of Applied Crystallography, 1969; COD 9009652). The relaxed volume is 1.6% smaller. In the measured cell, the relaxed fractional coordinates put every atom within 0.02 Å of its measured place."], "notes_on_the_results": {"notes": ["Relaxed As: space group R-3m, 2 atoms in the primitive cell, 21.19 Å³ per atom, 5.87 g/cm³", "Neighbours: As has 3 As at 2.52 Å.", "The strongest bonds, judged by their lengths, form layers, and the shortest contact between those is As–As at 3.07 Å.", "DFT ends in this structure both from the starting structure and from a learned potential's guess.", "Magnetism: no moments survive from a start with parallel spins.", "Band gap (OFR2): none, as the valence and conduction bands overlap, by at least 0.55 eV. The density of states at the Fermi level, averaged over about 0.1 eV, is 0.08 per eV per atom."]}, "run_times": {"this_calculation": ["VASP, OFR2 single point, 2 runs (2 atoms, spin-polarised, light settings): 29 s (108 k-points) and 30 s (100 k-points) on 4 vCPUs (AMD EPYC).", "The learned potential PET-OMat, finite-difference Hessian to precondition DFT's relaxation, 7 runs (2 atoms): 7 to 10 s each on 4 vCPUs, summing to 57 s.", "VASP, OFR2 relaxation, 4 runs (2 atoms): from 62 s (6×6×6 k-mesh, 5 steps) to 6.5 min (196 k-points, 10 steps) on 4 vCPUs, summing to 9.8 min.", "VASP, OFR2 relaxation, 3 runs (2 atoms): from 81 s (14×14×14 k-mesh, 3 steps) to 2.4 min (11×11×11 k-mesh, 4 steps) on 16 vCPUs (AMD EPYC), summing to 5.4 min.", "VASP, OFR2 single point with band energies (2 atoms, 11×11×11 k-mesh, bands at 1,351 k-points): 2.0 min on 16 vCPUs (AMD EPYC).", "Together these used 2.8 vCPU-hours."]}}